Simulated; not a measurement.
{"formula": "BiSbTe3", "space_group": "P2/m", "property": "a dopant's or impurity's charge states, levels and formation energy", "of": {"defect": "Al on Sb's site"}, "series": ["Guests on Sb's site in BiSbTe3 (P2/m)", "Al on Sb's site in different crystals"], "results": {"r²SCAN+rVV10": {"method": {"name": "r²SCAN+rVV10 supercell at one k-point, searched from several starting structures in PBEsol, corrected for its size, and set against HSE06's band edges, with the energies of the states that are stable or nearly so from a larger supercell of 100 atoms at four k-points", "program": "VASP 6.6.1 for the supercells and the alignment of the band edges, and our DFT code for the host's permittivities, gap in HSE06 and competing phases, with our own scripts for the search, the relaxations and the size correction", "known_error": "As it's run here, against 16 measured levels of s and p elements on a site (12 in Si or Ge), this method was 0.09 eV off on average, or 7% of the gap (34% at worst), where guessing mid-gap is 31% off. That passed our mark. It gave no value for 2 more. For impurities of all sorts it missed our pass mark in Ge, since it lacked over a fifth of the levels and it often mistook the change from one guest to another: 29 levels were 24% of the gap off on average, and mostly too high. The tests of the method as it's run here weren't blind: the calculation, and our rules for which values count, were refined after results on those cases had been seen, though nothing was fitted to them. Formation energies were checked only for 8 interstitial 3d metals in Si, and were 0.43 eV (16%) from measured ones on average, and mostly too low.", "formation_energies": "They are VASP's, all lowered by 0.02 eV, which is our DFT code's difference from it on single points at a charge of 0, each with its own elements. That is because VASP's PAW files here are lighter."}, "values": {"host_band_gap_in_HSE06_eV": 0.6, "stable_charges": [0], "further_charges_may_be_stable": true, "transition_levels": [], "formation_energy_with_fermi_level_at_valence_band_top_eV": {"0": 0.43}, "formation_energy_with_fermi_level_in_mid_gap_eV": 0.43, "growth_for_these_energies": {"favours_the_defect": "most", "chemical_potentials_from_elements_at_0_K_eV": {"Al": -1.28, "Sb": -0.29}, "in_equilibrium_with": ["solid Sb₂Te₃ from the Materials Project", "solid Al₂Te₃ from the Materials Project"]}}, "bader_charges": {"method": "Bader's partition of r²SCAN+rVV10's density in our DFT code, on VASP's structures and spins, in units of e. They are usually much smaller than formal charges.", "by_the_cell's_charge": {"0": {"guest": 1.85, "atom_that_it_replaces": 0.6, "nearest_neighbours": [{"element": "Te", "count": 6, "mean_charge": -0.69, "in_the_perfect_crystal": -0.48}]}}}, "second_code": {"method": "Our DFT code repeated the stable states in r²SCAN+rVV10 as single points on VASP's structures and spins, with its own PAW files and its own energies of the elements. It then searched each for a lower electronic state, with the spin free and the atoms held. The structures, the band edges, any change in a larger supercell and any hydrogen-like estimate are taken from the first calculation, so those aren't checked.", "formation_energy_from_the_elements_in_mid_gap": {"VASP_eV": -0.53, "dft_eV": -0.55, "difference_as_percent": -3.6}, "search_by_charge": {"0": "It found no state more than 0.05 eV lower."}}}, "HSE06": {"method": {"name": "HSE06 supercell at one k-point, with the atoms relaxed from where r²SCAN+rVV10 left them after a search in PBEsol, and corrected for its size, with r²SCAN+rVV10's changes of energy in a larger supercell of 100 atoms at four k-points", "program": "Our DFT code, after the semilocal runs in VASP 6.6.1, with our own scripts for the search, the relaxations and the size correction", "known_error": "As it's run here, against 18 measured levels of s and p elements on a site (13 in Si or Ge), this method was 0.08 eV off on average, or 9% of the gap (36% at worst), and mostly too high, where guessing mid-gap is 32% off. That passed our mark. For impurities of all sorts it missed our pass mark in Ge, since it lacked over a fifth of the levels and it often mistook the change from one guest to another: 30 levels were 24% of the gap off on average, and mostly too high. The tests of the method as it's run here weren't blind: the calculation, and our rules for which values count, were refined after results on those cases had been seen, though nothing was fitted to them."}, "values": {"host_band_gap_eV": 0.63, "stable_charges": [0], "further_charges_may_be_stable": true, "transition_levels": []}}, "DD-RSH-CAM": {"method": {"name": "DD-RSH-CAM supercell at one k-point, with the atoms relaxed from where r²SCAN+rVV10 left them after a search in PBEsol, and corrected for its size, with r²SCAN+rVV10's changes of energy in a larger supercell of 100 atoms at four k-points", "program": "Our DFT code, after the semilocal runs in VASP 6.6.1, with our own scripts for the search, the relaxations and the size correction", "known_error": "As it's run here, against 16 measured levels of s and p elements on a site (13 in Si or Ge), this method was 0.10 eV off on average, or 10% of the gap (42% at worst), and mostly too high, where guessing mid-gap is 31% off. That passed our mark. It gave no value for 2 more. For impurities of all sorts it missed our pass mark in Ge, since it lacked over a fifth of the levels and it often mistook the change from one guest to another: 30 levels were 23% of the gap off on average, and mostly too high. The tests of the method as it's run here weren't blind: the calculation, and our rules for which values count, were refined after results on those cases had been seen, though nothing was fitted to them."}, "values": {"host_band_gap_eV": 0.47, "stable_charges": [0], "further_charges_may_be_stable": true, "transition_levels": []}}}, "agreement": "The functionals r²SCAN+rVV10, HSE06 and DD-RSH-CAM agree that this defect stays neutral, with no donor or acceptor level. Further charges may be stable in each. These results aren't independent: the hybrids start from r²SCAN+rVV10's structures and spins, or from each other's, and try no other charge, and r²SCAN+rVV10 takes HSE06's band edges.", "formation_energy_from_the_elements_in_mid_gap": {"about": "The guest comes from its element at 0 K, and any atom that it replaces returns to its own, so no compound limits their chemical potentials. The Fermi level is in the middle of HSE06's gap, and each method has its own lowest charge there. The elements have r²SCAN's structures and magnetic orders in each method, but for weak moments and moves worth under 0.05 eV, and any change that r²SCAN found in a larger supercell is added in each. Unless it's noted otherwise, the r²SCAN and rev-vdW-DF2 values are VASP's, shifted by our DFT code's difference from it on single points in r²SCAN. The HSE06 value comes from the same code and supercells as its levels, with no dispersion forces. The rev-vdW-DF2 value comes from single points in VASP on r²SCAN's structures and spins, at each charge within 0.5 eV of the lowest in r²SCAN. HSE06's and rev-vdW-DF2's formation energies haven't been checked against measurements.", "r²SCAN+rVV10": {"program": "VASP, shifted towards our DFT code", "charge": 0, "energy_eV": -0.55}, "HSE06": {"program": "our DFT code", "charge": 0, "energy_eV": -0.7, "by_charge_with_fermi_level_at_valence_band_top_eV": {"0": -0.7}}, "rev-vdW-DF2": {"program": "VASP, shifted towards our DFT code", "charge": 0, "energy_eV": -0.45}, "agreement": {"on_the_sign": "they agree", "spread_eV": 0.25, "spread_as_percent_of_the_mean_size": 44}}, "explaining_quantities": {"about": "These are for the first supercell, and the charges that came out stable, except those whose energy is only an estimate. Each functional relaxes from the last one's structure, and stops once it's predicted to gain under 8 meV more (16 in r²SCAN, after its first step), so distances may be a few hundredths of an Å off its own minimum, or still the last one's. One k-point can split bonds that should be equal, by as much as 6% for a soft centre in a narrow gap, and so a splitting of that size doesn't show a real distortion. A guest's move off its site may be false too. Orbitals are Kohn–Sham ones at the supercell's one k-point, which misses the band edges, and count from that functional's own valence-band top with no correction for the cell's charge, so they aren't transition levels. The nearest atoms needn't all be bonded.", "host_band_edges_on_r²SCAN+rVV10's_structure_with_the_mean_potentials_aligned": {"r²SCAN+rVV10": {"valence_band_top_eV": 0.0, "conduction_band_bottom_eV": 0.44}, "HSE06": {"valence_band_top_eV": -0.16, "conduction_band_bottom_eV": 0.44}}, "host_static_permittivity_in_r²SCAN_principal_values": [27.1, 157.0, 159.9], "r²SCAN+rVV10": {"moments_and_shares": "within VASP's atomic spheres", "nearest_atoms_of_the_replaced_atom_Å": {"Te": [2.98, 3.01, 3.02, 3.19, 3.2, 3.22]}, "by_charge": {"0": {"nearest_atoms_Å": {"Te": [2.81, 2.81, 2.83, 2.89, 2.89, 3.0]}, "guest_off_its_site_Å": 0.17, "largest_move_of_a_host_atom_Å": 0.31, "the_cell's_moment_μB": 0, "highest_filled_orbital": {"eV": -0.27, "percent_on_the_guest": 0}, "lowest_empty_orbital": {"eV": 0.68, "percent_on_the_guest": 2}}}}, "HSE06": {"moments_and_shares": "Hirshfeld's and Voronoi's, in our DFT code", "nearest_atoms_of_the_replaced_atom_Å": {"Te": [2.96, 2.99, 3.0, 3.18, 3.2, 3.21]}, "by_charge": {"0": {"nearest_atoms_Å": {"Te": [2.8, 2.8, 2.81, 2.86, 2.87, 2.97]}, "guest_off_its_site_Å": 0.17, "largest_move_of_a_host_atom_Å": 0.3, "the_cell's_moment_μB": 0, "highest_filled_orbital": {"eV": -0.26, "percent_on_the_guest": 1}, "lowest_empty_orbital": {"eV": 0.95, "percent_on_the_guest": 1}}}}, "DD-RSH-CAM": {"moments_and_shares": "Hirshfeld's and Voronoi's, in our DFT code", "nearest_atoms_of_the_replaced_atom_Å": {"Te": [2.97, 3.0, 3.01, 3.19, 3.2, 3.22]}, "by_charge": {"0": {"nearest_atoms_Å": {"Te": [2.8, 2.8, 2.82, 2.87, 2.88, 2.98]}, "guest_off_its_site_Å": 0.17, "largest_move_of_a_host_atom_Å": 0.31, "the_cell's_moment_μB": 0, "highest_filled_orbital": {"eV": -0.28, "percent_on_the_guest": 1}, "lowest_empty_orbital": {"eV": 0.77, "percent_on_the_guest": 1}}}}}, "structure": {"host": {"relaxed_in": "r²SCAN+rVV10", "relaxed_by": "our DFT code", "cell": {"a": 7.526, "b": 4.339, "c": 10.692, "beta": 103.61}, "sites": [["Bi", "2m", 0.3967, 0, 0.1951], ["Sb", "2n", 0.1013, 0.5, 0.8084], ["Te", "1a", 0, 0, 0], ["Te", "1e", 0.5, 0.5, 0], ["Te", "2m", 0.2064, 0, 0.646], ["Te", "2n", 0.2771, 0.5, 0.3604]], "starting_structure": "an ordered model of a disordered alloy, made by putting other elements into a structure from the Materials Project or the Crystallography Open Database and relaxing it with the learned potential PET-OMat"}, "defect_in_r²SCAN+rVV10": {"supercell_vectors_Å": [[-7.526, 8.678, 0.004], [5.016, 4.339, 10.388], [2.51, 8.678, -10.393]], "the_16_nearest_atoms_from_the_guest_by_charge_Å": {"0": [["Te", 1.11, 1.97, -1.66], ["Te", 1.11, -1.96, -1.68], ["Te", -2.24, 0.01, -1.74], ["Te", -1.13, -2.01, 1.74], ["Te", -1.13, 2.02, 1.74], ["Te", 2.42, 0.0, 1.77], ["Bi", -3.69, 2.17, -0.19], ["Sb", 0.02, 4.28, -0.17], ["Sb", 0.03, -4.28, -0.16], ["Bi", -3.7, -2.16, -0.2], ["Bi", 3.78, -2.16, -0.19], ["Bi", 3.8, 2.14, -0.21], ["Sb", -2.44, 0.02, 3.83], ["Bi", 1.28, -2.16, 3.88], ["Bi", 1.29, 2.19, 3.88], ["Te", -4.98, 0.01, 1.83]]}}}, "notes": {"on all the methods": ["Charges from 0 to −2 were calculated, in a supercell of 50 atoms whose images lie 11.5 Å apart. There, at one mean-value k-point, away from Γ, VASP relaxed 23 defect structures with PBEsol, and then, with r²SCAN+rVV10, the best at each charge that the defect held. A relaxation stops, often at its first step in the second functional, once it is predicted to gain under 4 meV more in the first or 8 meV in the second (16 after its first step), and that gain is counted. One that runs out of steps may have up to 50 meV left. The size correction (after Kumagai and Oba) uses a static permittivity of 27 to 160 by axis. Across a direct gap of only 0.47 eV that permittivity may be too large, and so the correction too small. It may also be unconverged. Of the structures in PBEsol, 4 began from random distortions, at a charge of 0. Where PBEsol left other forms near the best there, the lowest few were relaxed in r²SCAN+rVV10 too. That stage found no clearly lower state that is counted. Since the first supercell's size can decide between close structures, one more of them, at a charge of 0, was relaxed in r²SCAN+rVV10 in a larger one too. No clearly lower state came of that.", "No run was made at a positive charge, since the search stops where PBEsol shows no level of the defect's own for more holes, so such a state isn't ruled out.", "Only the nearest neighbours are listed, so longer bonds may be left out.", "Every value leaves out spin–orbit coupling, which in r²SCAN+rVV10 narrows the host's gap by 0.35 eV (78%).", "The host was relaxed with its symmetry kept. On a coarser k-mesh that both codes took, VASP's gap with the supercell's PAW files differs from our DFT code's in HSE06 by −0.069 eV (−11.4%), and in DD-RSH-CAM by −0.055 eV (−11.9%). The conduction-band bottom is set by our DFT code's gap, so depths below it from VASP's cells would change by as much against VASP's own.", "DD-RSH-CAM's share of exact exchange comes from the electronic permittivity in r²SCAN, and wasn't made self-consistent. Fitted to the screening in the random-phase approximation on r²SCAN's bands, its inverse range is 1.17 Å⁻¹.", "Spin–orbit coupling closes the host's gap in r²SCAN, or nearly does, and may invert its bands, so that gap's change may understate how far the edges move.", "The search can still miss a lower structure. In 91 settled defects of a random sample, twelve further random starting structures at each charge that they held lowered the least energy at some Fermi level by over 0.1 eV in 11, in r²SCAN's first supercell. The median of those falls was 0.4 eV (17% of the gap), and the largest 1.9 eV. Counting unstable charges too, 27 of 424 states fell by over 0.1 eV. This record's values include no such further random structures.", "To scale any error here, 0.1 eV is 17% of this crystal's gap in HSE06. The tests and other runs of ours that the methods' notes cite mostly used earlier builds of the programs."], "on r²SCAN+rVV10": ["Aligned by the mean electrostatic potential, HSE06's valence-band top lies 0.16 eV below r²SCAN+rVV10's, and its conduction-band bottom 0.01 eV above r²SCAN+rVV10's, whose gap is 0.44 eV with the supercell's settings. Unless it is said below, a deep level stays put while those edges move, so its depth changes by that edge's shift.", "With r²SCAN+rVV10, VASP also relaxed the states that are stable or nearly so in a larger supercell, of 100 atoms whose images lie 15.1 Å apart, and corrected them likewise. That changed their energies by +0.05 eV at 0. In that cell they and the perfect crystal were last relaxed with four k-points in place of one, which by itself changed their energies by up to 0.01 eV. The results include those changes, while the structures are the first cell's. Any other charge takes the change of the nearest one that was repeated. Counting from the valence-band top, the first cell alone gave no level in the gap.", "The defect is neutral at every Fermi level, with no level in the gap.", "At a charge of 0, it has 6 Te at 2.81 to 3.00 Å, where Sb had 6 Te at 2.99 to 3.21 Å.", "These energies put the crystal 2 meV per atom above its competing phases of other formulas, which is within the functional's error, so it is taken as level with them, which narrows the chemical potentials' range or fixes them.", "The chemical potentials rest on energies at 0 K in r²SCAN+rVV10, by our DFT code, of the elements, the host and any competing phases, each relaxed within its symmetry and searched for lower magnetic states in small cells. Those phases were picked from lists of known and predicted crystals by earlier calculations and learned potentials' estimates, so one may have been missed. Unmeasured cells that seem to be only the host with a little of the guest weren't counted.", "The formation energy depends only on the difference between the two chemical potentials, and other pairs may give the same."], "on HSE06": ["Our DFT code then relaxed the perfect cell and one of the defect's structures in HSE06, on the same lattice but without dispersion forces. The perfect cell's atoms moved by up to 0.05 Å, which gained 0.05 eV, and the defect's structures were given the same moves beforehand. The valence-band top and the gap of 0.63 eV are HSE06's by our DFT code for the crystal's own cell, whose atoms were relaxed likewise, but on a k-mesh and with its symmetry kept. That widened the gap by 0.03 eV.", "At each structure's end our DFT code searched for a lower electronic state, with the net spin free. The atoms were held in that search, so it can miss a state that is lower only once they have moved. For the states that count it found none more than 0.03 eV lower.", "With r²SCAN+rVV10, VASP also relaxed the states that are stable or nearly so in a larger supercell, of 100 atoms whose images lie 15.1 Å apart, and corrected them likewise. That changed their energies by +0.05 eV at 0. In that cell they and the perfect crystal were last relaxed with four k-points in place of one, which by itself changed their energies by up to 0.01 eV. HSE06 wasn't run in that cell, and its energies at those charges are given the same changes. Any other charge takes the change of the nearest one that was repeated.", "The defect is neutral at every Fermi level, with no level found in the gap. No positive state was found to be stable in the gap. No negative state was found to be stable in the gap.", "Counting from the valence-band top, the study from r²SCAN+rVV10's energies, in HSE06's gap of 0.60 eV on r²SCAN's structure, has no level in the gap.", "At a charge of 0, it has 6 Te at 2.80 to 2.97 Å, where Sb had 6 Te at 2.96 to 3.20 Å.", "The defect's own relaxation in HSE06 gained 0.02 eV at 0."], "on DD-RSH-CAM": ["Our DFT code then relaxed the perfect cell and one of the defect's structures in DD-RSH-CAM, on the same lattice but without dispersion forces. The perfect cell's atoms moved by up to 0.02 Å, which gained 0.00 eV, and the defect's structures were given the same moves beforehand. The valence-band top and the gap of 0.47 eV are DD-RSH-CAM's by our DFT code for the crystal's own cell, whose atoms were relaxed likewise, but on a k-mesh and with its symmetry kept. That widened the gap by 0.01 eV. DD-RSH-CAM's share of exact exchange falls from 100% at short range to 3% at long range, which is the inverse of the crystal's electronic permittivity, and is half way between at 0.4 Å.", "At each structure's end our DFT code searched for a lower electronic state, with the net spin free. The atoms were held in that search, so it can miss a state that is lower only once they have moved. For the states that count it found none more than 0.03 eV lower.", "With r²SCAN+rVV10, VASP also relaxed the states that are stable or nearly so in a larger supercell, of 100 atoms whose images lie 15.1 Å apart, and corrected them likewise. That changed their energies by +0.05 eV at 0. In that cell they and the perfect crystal were last relaxed with four k-points in place of one, which by itself changed their energies by up to 0.01 eV. DD-RSH-CAM wasn't run in that cell, and its energies at those charges are given the same changes. Any other charge takes the change of the nearest one that was repeated.", "The defect is neutral at every Fermi level, with no level found in the gap. No positive state was found to be stable in the gap. No negative state was found to be stable in the gap.", "Counting from the valence-band top, the study from r²SCAN+rVV10's energies, in HSE06's gap of 0.6 eV, has no level in the gap.", "At a charge of 0, it has 6 Te at 2.80 to 2.98 Å, where Sb had 6 Te at 2.98 to 3.21 Å.", "The defect's own relaxation in DD-RSH-CAM gained 0.01 eV at 0."]}, "run_times": ["HSE06 single point, with a search for lower states, in our DFT code (50 atoms): 265 s on 8 vCPUs (AMD EPYC).", "HSE06 relaxation, with a search for lower states, in our DFT code, 2 runs (50 atoms): 181 to 565 s each on 8 vCPUs (AMD EPYC, Intel Xeon).", "HSE06 band edges of the host in our DFT code (10 atoms): 12 s on 16 vCPUs (AMD EPYC).", "HSE06 relaxation of the host's own cell in our DFT code (10 atoms): 47 s on 8 vCPUs (AMD EPYC).", "HSE06 band edges of the host in our DFT code (10 atoms): 24 s on 8 vCPUs (AMD EPYC).", "DD-RSH-CAM single point, with a search for lower states, in our DFT code (50 atoms): 837 s on 8 vCPUs (Intel Xeon).", "DD-RSH-CAM relaxation, with a search for lower states, in our DFT code, 2 runs (50 atoms): 168 to 915 s each on 8 vCPUs (AMD EPYC, Intel Xeon).", "DD-RSH-CAM band edges of the host in our DFT code (10 atoms): 14 s on 16 vCPUs (AMD EPYC).", "DD-RSH-CAM relaxation of the host's own cell in our DFT code (10 atoms): 58 s on 8 vCPUs (AMD EPYC).", "DD-RSH-CAM band edges of the host in our DFT code (10 atoms): 74 s on 8 vCPUs (Intel Xeon).", "HSE06 single point of a reference in our DFT code, 2 runs (1 to 2 atoms): 11 to 18 s each on 8 vCPUs (AMD EPYC).", "r²SCAN+rVV10 single point, with a search for lower states, in our DFT code, 2 runs (50 atoms): 45 to 62 s each on 8 vCPUs (AMD EPYC, Intel Xeon).", "r²SCAN+rVV10 single point of a reference in our DFT code, 2 runs (1 to 2 atoms): 3 to 6 s each on 8 vCPUs (AMD EPYC, Intel Xeon)."]}